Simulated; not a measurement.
{"formula": "Na2LiAlH6", "space_group": "Fm-3m", "property": "electronic permittivity and Born charges", "method": {"name": "HSE06 perturbation theory, with the ions held, on the structure from r²SCAN", "program": "dft", "known_error": "In our tests of HSE06 on 19 crystals without moments, the electronic permittivity was typically 2% from the measured one, and at worst 35% too low."}, "notes": ["The indices and the reflectance, at normal incidence, hold well below the gap and above the vibrations, and the polarisability is by Clausius and Mossotti's relation.", "Tensors have x along a and y in the plane of a and b, and a Born tensor is that of the atom at its site's listed position, with a row for each direction of the field.", "The remaining notes are on the crystal's structure and ground state.", "The gap in r²SCAN is typically 20 to 30% too narrow, by our tests."], "caution": "Some of these results are doubtful; see the notes after them.", "values": {"electronic_permittivity": 3.35, "refractive_index": 1.83, "principal_refractive_indices": [1.829, 1.829, 1.829], "birefringence": 0.0, "reflectance_below_the_gap": 0.086, "electronic_polarisability_Å3_per_formula_unit": 10.1, "electronic_permittivity_tensor": [[3.35, 0, 0], [0, 3.35, 0], [0, 0, 3.35]], "born_charges_e": [{"site": "Na", "mean": 1.1}, {"site": "Li", "mean": 1.06}, {"site": "Al", "mean": 2.06}, {"site": "H", "mean": -0.89, "tensor": [[-1.24, 0, 0], [0, -0.71, 0], [0, 0, -0.71]]}]}, "structure": {"cell": {"a": 7.29}, "sites": [["Na", "8c", 0.25, 0.25, 0.25], ["Li", "4a", 0, 0, 0], ["Al", "4b", 0.5, 0.5, 0.5], ["H", "24e", 0.2617, 0, 0]], "relaxed_in": "r²SCAN", "starting_structure": "a calculated one from the Materials Project"}, "ground_state": {"method": "r²SCAN", "program": "dft", "energy_above_hull_meV_per_atom": 0, "magnetic_order": "none"}, "notes_on_the_results": {"notes": ["The structure's stability wasn't tested in HSE06. In r²SCAN a vibration at Γ is imaginary, at 291i cm⁻¹."]}, "run_times": {"this_property": ["HSE06 single point (10 atoms, 3×3×3 k-mesh): 6 s on 16 vCPUs (AMD EPYC).", "HSE06 DFPT permittivity and Born charges with their ground state (10 atoms, 3×3×3 k-mesh, 4×4×4 k-mesh for the field's response in a reduced basis, 8×8×8 k-mesh for the sum of the electric susceptibility, 3×3×3 k-mesh for the exact exchange in that response): 1.7 min on 16 vCPUs (AMD EPYC).", "Together these used 28 vCPU-minutes."]}}